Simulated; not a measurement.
{"formula": "Nb3VTe8", "space_group": "R-3m", "property": "relaxed structure and formation energy", "method": {"name": "r²SCAN+rVV10", "program": "dft", "known_error": "On layered crystals in our tests, it missed measured formation enthalpies by 0.08 eV per atom and volumes by 1.9% on average. Its competing phases and elements may have used any of our builds. Put on one zero, their energies agreed within 0.13 meV per atom in nine of ten, but about one magnetic run in fifty ended in another state."}, "notes": ["A learned potential took the relaxation's first steps, and DFT finished it. No distortion of lower symmetry was looked for, except any that an order of spins or orbitals brings, so the crystal may be unstable against one.", "The values with spin–orbit coupling rest on a further run, with no atom moved and the spins started along c. All the others leave it out.", "The hull is built from a list of measured and predicted phases of these elements, in the same method. Most of those were relaxed by a learned potential and then loosely by DFT, which in a few left the potential's cell as it was.", "In our tests the cohesive energies of 22 transition metals missed by 0.4 eV per atom on average, and a compound carries its elements' errors in proportion.", "The states at the Fermi level are averaged over about 0.1 eV.", "A label such as Te1 counts that element's sites, in the structure's order.", "The formation energy is relative to bcc Nb, bcc V and trigonal Te.", "Our list of phases has no other structure of this formula, so none was compared.", "r²SCAN+rVV10 can give a metal moments that are too large, or that the real one lacks, and can choose the wrong order."], "values": {"formation_energy_eV_per_atom": -0.504, "energy_above_hull_meV_per_atom": 43, "cohesive_energy_eV_per_atom": 4.28, "band_gap_eV": 0.0, "states_at_fermi_level_per_eV_per_atom": 0.32, "unenhanced_sommerfeld_coefficient_mJ_per_K2_per_mol_of_atoms": 0.76, "density_g_per_cm3": 6.77, "volume_Å3_per_atom": 27.58, "magnetic_order": "antiferromagnetic", "kind_of_order_is_decided_in_this_method": true, "net_moment_μB_per_formula_unit": 0.0, "formation_energy_with_spin_orbit_eV_per_atom": -0.5, "band_gap_with_spin_orbit_eV": 0.0, "states_at_fermi_level_with_spin_orbit_per_eV_per_atom": 0.33, "dimensions_of_bonding": 2, "is_polar": false, "nearest_neighbours_Å": {"V–Te": 2.75, "Nb–Te": 2.79}, "neighbours": {"Nb": "6 Te (4 at 2.79 and 2 at 2.80 Å) [NbTe₆ octahedron, angles 82 to 98°]", "V": "6 Te at 2.75 Å [VTe₆ octahedron, angles 82 to 98°]", "Te1": "3 Nb at 2.80 Å", "Te2": "1 V at 2.75 Å and 2 Nb at 2.79 Å"}, "shortest_distances_of_other_pairs_Å": {"Nb–Nb": 3.68, "Nb–V": 3.68}, "lowest_mixture_of_other_formulas": [{"formula": "NbTe2", "space_group": "C2/m", "share_of_atoms": 0.75, "formation_energy_eV_per_atom": -0.547, "structure_is_from": "the Materials Project"}, {"formula": "VTe2", "space_group": "Pa-3", "share_of_atoms": 0.25, "formation_energy_eV_per_atom": -0.547, "structure_is_by_analogy": true}], "energy_above_that_mixture_meV_per_atom": 43}, "structure": {"cell": {"a": 7.361, "c": 21.163}, "sites": [["Nb", "9d", 0.5, 0, 0.5], ["V", "3b", 0, 0, 0.5], ["Te", "6c", 0, 0, 0.2527], ["Te", "18h", 0.1639, 0.8361, 0.5847]], "relaxed_in": "r²SCAN+rVV10", "before_relaxation": {"source": "a calculated one from the Alexandria database", "space_group": "R-3m", "cell": {"a": 7.345, "c": 22.308}, "sites": [["Nb", "9d", 0.5, 0, 0.5], ["V", "3b", 0, 0, 0.5], ["Te", "6c", 0, 0, 0.2499], ["Te", "18h", 0.1628, 0.8372, 0.5813]]}}, "notes_on_the_results": {"notes": ["Through its 6 Te, Nb shares edges with 4 Nb and 2 V. Through its 6 Te, V shares edges with 6 Nb.", "The strongest bonds, judged by their lengths, form layers, and the shortest contact between those is Te–Te at 4.03 Å."]}, "run_times": {"relaxation_and_ground_state": ["The learned potential PET-OMat, first guess at the structure, which DFT may not use (12 atoms): 10 s on 4 vCPUs (Intel Xeon).", "r²SCAN+rVV10 single point, 3 runs (12 atoms): from 15 s (25 k-points, spin-polarised) to 22 s (100 k-points, light settings) on 4 vCPUs (Intel Xeon), summing to 53 s.", "r²SCAN+rVV10 single point, 8 runs (spin-polarised, light settings): from 7 s (12 atoms, 100 k-points) to 35 s (24 atoms, 64 k-points) on 16 vCPUs (Intel Xeon), summing to 2.5 min.", "r²SCAN+rVV10 relaxation, 7 runs (spin-polarised): from 27 s (12 atoms, 100 k-points, 7 steps) to 2.8 min (24 atoms, 64 k-points, 6 steps) on 16 vCPUs (Intel Xeon), summing to 8.8 min.", "r²SCAN+rVV10 single point with band energies (24 atoms, 200 k-points, bands at 148 k-points, spin-polarised): 6.3 min on 16 vCPUs (Intel Xeon).", "r²SCAN+rVV10 single point with density of states (24 atoms, 30 k-points, 240-point k-mesh for the density of states, spin-polarised): 39 s on 16 vCPUs (AMD EPYC).", "r²SCAN+rVV10+SOC single point with density of states (24 atoms, 30 k-points, 240-point k-mesh for the density of states): 1.7 min on 16 vCPUs (AMD EPYC).", "Together these used 5.4 vCPU-hours."]}}